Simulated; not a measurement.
{"material": "amorphous SiO₂/largely crystalline HfO₂ with an oxide layer of 75% Mo and 25% Te", "family": "dipole layers between amorphous silica and largely crystalline hafnia", "design": {"dopant": "Te", "codopant": "Mo", "share": 75}, "added_cations_1e14_per_cm2": {"Mo": 5.44, "Te": 1.81}, "method": "Learned potentials made this structure. NEP89 quenched the two films, and PET-MAD relaxed them, and then, with every mass set to 25 u, melted the middle of the stack at 5000 K, held it at 3200 K for 4.5 ps, cooled it to 1400 K in 9 ps and then to 100 K, and relaxed it. r²SCAN at 500 eV (PAW, Γ point, dipole correction) then relaxed it for up to 12 steps, towards 0.12 eV/Å. Atoms tagged 0 stayed where the potentials put them, and those tagged 2 moved as one body. The undoped stacks' and crystalline oxides' values were calculated beforehand in the DFT code, with the same PAW files. A threshold shift is the vacuum step of a blank, which is the same stack with a layer of HfO₂, less this stack's.", "check_against_measurements": "This method missed its check: for six elements, differences between mean shifts were 0.32 V off, where 0.25 was allowed and predicting no change gives 0.44. That supports a large change's direction, and not its size. The other quantities are unchecked. No measured shift was compared for Mo. No measured shift was compared for Te.", "limits": "There is no silicon channel, gate metal or fixed charge, and the layer was put at the interface by hand. The potentials have no explicit long-range electrostatics. PET-MAD's energies favour large dipoles more than r²SCAN's do, so it probably exaggerates differences between layers. The slab's free faces can set its gap. The melt's height is fixed by an assumed volume for each oxide, which the added thickness mostly repeats.", "note": "This is one small glass. Its step scatters from glass to glass by 0.6 to 1.2 V, depending on the layer, so only the mean of many is a prediction. A state's shares are as the DFT code divides it among the atoms, and another division would give other shares.", "zero_of_the_shifts": "The blank only adds HfO₂ to HfO₂, which should shift nothing, yet its vacuum step lies 0.26 ± 0.05 V from that of the stack with no layer, for an unknown cause. So the zero of these shifts is unsure by about that much, and those from the blank were mostly more negative than the measured ones.", "threshold_shift_of_all_cells_V": {"mean": -0.479, "standard_error": 0.072, "cells": 123, "mean_from_the_stack_with_no_layer": -0.195}, "r2SCAN": {"vacuum_step_hafnia_less_silica_eV": -0.557, "slab_gap_eV": 2.236, "highest_filled_state_shares": {"O": 0.93, "Si": 0.0, "Hf": 0.06, "Mo": 0.0, "Te": 0.0}, "lowest_empty_state_shares": {"O": 0.38, "Si": 0.0, "Hf": 0.04, "Mo": 0.55, "Te": 0.03}, "threshold_shift_V": -0.839, "largest_force_left_eV_per_angstrom": 0.119, "dopants": {"Mo": {"effective_coordination_number": 4.14, "oxygen_bond_angstrom": 1.807, "share_of_its_oxygens_on_Si": 0.0, "share_of_its_oxygens_on_Hf": 0.65}, "Te": {"effective_coordination_number": 3.25, "oxygen_bond_angstrom": 1.899, "share_of_its_oxygens_on_Si": 0.43, "share_of_its_oxygens_on_Hf": 0.14}}, "Si_O_Si_bridges": 44, "oxygens_on_one_Si": 8, "O_O_bonds": 0}, "structure_from_the_learned_potentials": {"cell_angstrom": [10.5, 10.5, 31.0], "elements": "O O Si O Si O O O O O Si Si O O O O O O O Si O O Si O O O O O Si O O O O Si O Si O Si O O Si O O O Si O O O Si O Si Si Si Si Si O O O O O O O O O Si Si Si Si O Si O Si O O O Hf O O O O O O O Hf Hf O O O O O Hf Hf O O O O O O Hf Hf O O Hf O Hf O O Hf Hf O Hf Hf O O Hf O Hf O O Hf O O O O O O Hf O Hf O O Hf O O O Hf O Hf Hf O O Hf Hf O O O O O O O Mo O Mo O O Mo O Te Mo O Mo O O O O O O O O O Mo O Te O", "tags": "111011001000011111000100110010101011101010011011010000000011000001111111212212121112222111212211112111111221122112221222212122221122111211222112111111111111111111111111111111", "positions_angstrom": [[0.088, 2.616, 12.649], [10.245, 4.637, 9.7], [1.08, 0.653, 9.295], [2.556, 7.418, 8.869], [1.474, 2.142, 11.954], [4.577, 8.77, 15.803], [2.048, 0.667, 8.042], [3.734, 3.728, 6.108], [1.271, 9.663, 9.955], [0.396, 8.59, 7.824], [4.088, 7.032, 8.519], [5.14, 9.681, 6.99], [4.251, 5.845, 7.431], [1.96, 0.801, 12.666], [4.24, 10.171, 11.803], [8.154, 3.793, 12.544], [0.221, 7.281, 10.068], [0.889, 5.541, 11.88], [7.866, 5.01, 7.719], [4.957, 4.532, 6.793], [5.914, 10.472, 8.191], [8.155, 10.443, 9.608], [1.022, 4.642, 8.682], [4.654, 8.32, 7.729], [9.126, 5.73, 19.926], [6.221, 8.997, 10.328], [7.579, 8.41, 8.02], [7.849, 2.363, 8.459], [9.011, 2.435, 12.385], [9.134, 9.117, 5.948], [1.375, 1.794, 10.381], [1.551, 3.405, 7.77], [7.186, 4.217, 10.09], [1.189, 8.236, 9.172], [6.68, 9.835, 12.811], [10.248, 5.91, 10.771], [5.075, 7.788, 12.282], [7.139, 3.821, 8.539], [3.554, 5.732, 11.921], [9.204, 5.132, 5.576], [2.3, 4.88, 11.386], [6.347, 9.361, 5.914], [3.873, 10.435, 6.316], [2.265, 4.887, 9.74], [5.565, 9.252, 11.775], [7.524, 7.031, 5.833], [6.208, 5.54, 12.002], [10.155, 1.092, 8.666], [2.306, 0.413, 6.458], [2.475, 3.408, 12.024], [7.704, 5.474, 6.171], [7.001, 9.549, 9.014], [0.225, 5.644, 5.964], [2.143, 3.384, 6.228], [7.676, 8.526, 6.395], [5.615, 3.677, 8.01], [6.231, 4.824, 5.764], [2.024, 1.841, 5.725], [4.9, 6.613, 9.858], [8.886, 1.98, 10.86], [0.423, 7.21, 5.508], [0.58, 5.734, 7.558], [1.295, 9.807, 5.793], [1.266, 4.502, 5.399], [0.193, 8.676, 6.233], [4.952, 6.389, 11.468], [7.582, 4.883, 11.493], [8.755, 1.406, 9.378], [8.744, 6.021, 11.335], [3.821, 1.725, 20.986], [4.164, 1.074, 13.989], [3.312, 0.054, 13.117], [9.184, 6.959, 23.766], [8.45, 1.332, 13.429], [7.434, 9.712, 25.54], [5.687, 8.423, 25.16], [3.916, 0.431, 21.98], [2.189, 4.44, 23.576], [0.476, 0.316, 21.863], [3.938, 2.029, 25.598], [9.636, 9.48, 16.859], [2.261, 2.09, 20.718], [5.616, 3.533, 14.877], [9.191, 3.181, 25.164], [0.436, 0.596, 24.065], [5.692, 4.431, 23.579], [0.44, 2.03, 25.593], [2.754, 1.241, 16.352], [9.46, 0.1, 19.885], [1.38, 4.993, 17.604], [9.185, 8.424, 25.158], [9.143, 9.408, 21.488], [3.932, 9.714, 25.534], [7.436, 7.272, 25.586], [4.186, 3.175, 21.63], [3.953, 8.5, 21.284], [3.828, 5.691, 21.913], [0.445, 3.929, 19.908], [7.436, 5.84, 24.06], [0.067, 1.802, 20.418], [7.262, 8.238, 21.476], [1.862, 7.59, 19.882], [5.778, 9.748, 21.314], [4.386, 7.985, 18.408], [1.95, 9.266, 21.352], [3.933, 7.274, 25.586], [3.936, 4.469, 25.532], [2.051, 4.047, 21.519], [8.331, 9.897, 18.335], [0.432, 9.715, 25.53], [3.935, 5.843, 24.06], [4.646, 1.856, 15.712], [7.547, 5.434, 21.9], [7.44, 2.027, 25.601], [3.937, 0.596, 24.072], [0.438, 4.47, 25.527], [6.467, 2.237, 18.951], [5.69, 9.682, 23.581], [2.187, 6.962, 23.762], [5.691, 3.178, 25.166], [2.189, 1.71, 23.778], [7.376, 0.276, 21.927], [5.686, 6.956, 23.769], [2.502, 10.348, 19.548], [2.184, 9.686, 23.576], [9.189, 4.435, 23.576], [2.189, 3.181, 25.162], [5.689, 1.706, 23.784], [5.628, 4.704, 21.502], [8.74, 2.631, 20.598], [9.187, 1.71, 23.78], [7.438, 0.593, 24.073], [0.587, 5.571, 21.809], [0.266, 8.32, 21.707], [5.096, 1.24, 20.066], [2.185, 8.426, 25.155], [1.589, 9.562, 17.153], [3.767, 6.887, 20.079], [0.435, 5.845, 24.054], [7.441, 4.468, 25.534], [9.18, 9.685, 23.579], [9.379, 4.288, 21.476], [0.69, 5.925, 19.381], [0.437, 7.274, 25.582], [3.337, 3.708, 16.008], [0.611, 1.439, 18.307], [2.802, 9.216, 13.89], [6.466, 0.845, 15.322], [10.192, 7.745, 14.94], [7.873, 1.248, 18.037], [0.333, 8.139, 16.452], [0.369, 2.974, 22.144], [5.722, 4.71, 16.236], [7.356, 4.982, 16.498], [8.82, 8.267, 19.665], [5.349, 9.17, 17.495], [5.593, 2.92, 17.328], [7.663, 10.381, 14.358], [2.972, 4.199, 17.68], [2.148, 7.386, 16.036], [7.626, 6.851, 20.03], [6.364, 9.564, 19.258], [7.119, 6.807, 18.43], [4.738, 0.334, 17.48], [7.009, 9.013, 16.856], [4.479, 5.22, 17.906], [3.017, 2.624, 18.444], [10.381, 6.972, 17.694], [2.658, 5.133, 19.769], [5.057, 6.22, 15.536], [2.087, 0.593, 17.903], [5.746, 6.464, 20.44], [3.508, 7.578, 14.742], [6.413, 3.899, 19.912]]}, "structure_after_r2SCAN": {"cell_angstrom": [10.5, 10.5, 31.0], "elements": "O O Si O Si O O O O O Si Si O O O O O O O Si O O Si O O O O O Si O O O O Si O Si O Si O O Si O O O Si O O O Si O Si Si Si Si Si O O O O O O O O O Si Si Si Si O Si O Si O O O Hf O O O O O O O Hf Hf O O O O O Hf Hf O O O O O O Hf Hf O O Hf O Hf O O Hf Hf O Hf Hf O O Hf O Hf O O Hf O O O O O O Hf O Hf O O Hf O O O Hf O Hf Hf O O Hf Hf O O O O O O O Mo O Mo O O Mo O Te Mo O Mo O O O O O O O O O Mo O Te O", "tags": "111011001000011111000100110010101011101010011011010000000011000001111111212212121112222111212211112111111221122112221222212122221122111211222112111111111111111111111111111111", "positions_angstrom": [[0.141, 2.648, 12.557], [10.241, 4.623, 9.694], [1.151, 0.667, 9.352], [2.556, 7.418, 8.869], [1.6, 2.189, 12.023], [5.099, 8.876, 15.862], [2.048, 0.667, 8.042], [3.734, 3.728, 6.108], [1.288, 9.653, 9.963], [0.396, 8.59, 7.824], [4.088, 7.032, 8.519], [5.14, 9.681, 6.99], [4.251, 5.845, 7.431], [2.165, 0.981, 12.897], [4.39, 10.324, 11.956], [8.177, 3.808, 12.539], [0.205, 7.278, 10.042], [0.869, 5.57, 11.865], [7.866, 5.01, 7.719], [4.957, 4.532, 6.793], [5.914, 10.472, 8.191], [8.228, 10.423, 9.485], [1.022, 4.642, 8.682], [4.654, 8.32, 7.729], [9.539, 5.906, 20.001], [6.266, 9.089, 10.374], [7.579, 8.41, 8.02], [7.849, 2.363, 8.459], [9.052, 2.456, 12.393], [9.134, 9.117, 5.948], [1.583, 1.717, 10.476], [1.551, 3.405, 7.77], [7.171, 4.222, 10.09], [1.189, 8.236, 9.172], [6.818, 9.828, 12.884], [10.229, 5.912, 10.753], [5.132, 7.858, 12.265], [7.139, 3.821, 8.539], [3.529, 5.87, 11.891], [9.204, 5.132, 5.576], [2.302, 4.958, 11.389], [6.347, 9.361, 5.914], [3.873, 10.435, 6.316], [2.259, 4.908, 9.739], [5.657, 9.335, 11.845], [7.524, 7.031, 5.833], [6.189, 5.557, 11.998], [10.235, 1.22, 8.795], [2.306, 0.413, 6.458], [2.535, 3.507, 12.04], [7.704, 5.474, 6.171], [7.001, 9.549, 9.014], [0.225, 5.644, 5.964], [2.143, 3.384, 6.228], [7.676, 8.526, 6.395], [5.615, 3.677, 8.01], [6.231, 4.824, 5.764], [2.024, 1.841, 5.725], [4.934, 6.657, 9.848], [8.784, 1.924, 10.912], [0.423, 7.21, 5.508], [0.58, 5.734, 7.558], [1.295, 9.807, 5.793], [1.266, 4.502, 5.399], [0.193, 8.676, 6.233], [4.964, 6.46, 11.466], [7.567, 4.889, 11.495], [8.765, 1.422, 9.399], [8.722, 6.031, 11.306], [4.253, 1.93, 21.015], [4.471, 1.319, 14.095], [3.557, 0.267, 13.324], [9.579, 7.153, 23.826], [8.613, 1.358, 13.498], [7.829, 9.906, 25.6], [6.082, 8.617, 25.22], [4.347, 0.645, 22.024], [2.584, 4.633, 23.637], [0.871, 0.506, 21.914], [4.333, 2.223, 25.659], [10.078, 9.638, 16.888], [2.668, 2.267, 20.806], [6.072, 3.638, 15.014], [9.586, 3.374, 25.224], [0.831, 0.789, 24.126], [6.087, 4.625, 23.64], [0.835, 2.223, 25.653], [3.125, 1.441, 16.423], [9.874, 0.266, 19.937], [1.818, 5.142, 17.69], [9.58, 8.618, 25.219], [9.554, 9.587, 21.555], [4.326, 9.907, 25.594], [7.83, 7.465, 25.647], [4.588, 3.381, 21.676], [4.341, 8.7, 21.363], [4.202, 5.886, 21.984], [0.844, 4.09, 19.966], [7.831, 6.034, 24.12], [0.47, 1.97, 20.436], [7.661, 8.436, 21.565], [2.242, 7.758, 19.966], [6.183, 9.936, 21.413], [4.766, 8.143, 18.482], [2.343, 9.462, 21.443], [4.328, 7.467, 25.646], [4.331, 4.662, 25.592], [2.447, 4.216, 21.592], [8.778, 10.032, 18.37], [0.827, 9.908, 25.591], [4.33, 6.036, 24.12], [5.056, 2.004, 15.846], [7.95, 5.641, 21.955], [7.835, 2.221, 25.661], [4.332, 0.789, 24.132], [0.833, 4.664, 25.588], [7.068, 2.473, 19.131], [6.085, 9.876, 23.642], [2.582, 7.156, 23.822], [6.086, 3.371, 25.227], [2.584, 1.903, 23.838], [7.782, 0.482, 21.98], [6.081, 7.15, 23.83], [2.9, 10.539, 19.642], [2.579, 9.879, 23.636], [9.583, 4.628, 23.637], [2.584, 3.375, 25.222], [6.084, 1.9, 23.845], [6.01, 4.913, 21.57], [9.086, 2.828, 20.513], [9.582, 1.904, 23.84], [7.833, 0.786, 24.133], [0.973, 5.728, 21.866], [0.67, 8.507, 21.805], [5.576, 1.493, 20.122], [2.58, 8.619, 25.216], [2.014, 9.73, 17.24], [4.142, 7.081, 20.18], [0.83, 6.038, 24.115], [7.836, 4.662, 25.595], [9.575, 9.879, 23.64], [9.762, 4.455, 21.524], [1.082, 6.087, 19.444], [0.832, 7.468, 25.642], [3.803, 3.853, 16.15], [1.029, 1.6, 18.35], [3.136, 9.448, 14.172], [6.761, 0.872, 15.409], [10.73, 7.884, 15.001], [8.285, 1.355, 18.06], [0.787, 8.296, 16.54], [0.717, 3.13, 22.171], [6.121, 4.843, 16.355], [7.744, 5.226, 16.522], [9.21, 8.437, 19.745], [5.773, 9.326, 17.634], [6.094, 3.05, 17.477], [7.866, 10.376, 14.385], [3.409, 4.354, 17.812], [2.622, 7.532, 16.238], [8.016, 7.019, 20.141], [6.751, 9.729, 19.334], [7.516, 6.942, 18.544], [5.03, 0.438, 17.571], [7.43, 9.156, 16.96], [4.932, 5.355, 18.036], [3.444, 2.765, 18.559], [10.8, 7.13, 17.769], [3.068, 5.293, 19.848], [5.343, 6.292, 15.63], [2.52, 0.762, 17.976], [6.126, 6.707, 20.561], [3.911, 7.76, 14.902], [6.82, 4.201, 19.968]]}, "run_times": ["melt and quench of 2 cells with the learned potential PET-MAD, 64 runs (174 atoms): 2,649 to 7,517 s each on 4 vCPUs (AMD EPYC, Intel Xeon).", "r²SCAN relaxation, 128 runs (174 atoms): 119 to 996 s each on 16 vCPUs (AMD EPYC, Intel Xeon).", "HSE06 single point, 4 runs (174 atoms): 611 to 1,104 s each on 16 vCPUs (AMD EPYC, Intel Xeon)."]}